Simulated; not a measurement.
{"formula": "BaAgTaSe4", "space_group": "P2_1/m", "property": "orbital make-up of the electronic states", "method": {"name": "r²SCAN+rVV10, with Löwdin's projections of the states", "program": "our DFT code", "known_error": "In our tests on 61 crystals, our DFT code and VASP agreed within 0.05 eV on a centre and 1 point on a share nine times in ten, but another choice of orbitals often changes a share by 10 to 60% of itself, and typically moves a centre by 0.1 eV, or by 0.3 for an early metal's d and 0.7 for a metal's p."}, "notes": ["Our DFT code projects the states on free atoms' orbitals, made orthogonal by Löwdin's method, and our own script averages over energy, so counts and shares are approximate.", "A shell's centre is the mean energy of the middle 80% of its filled states, over all its element's atoms, and its marks are the means around their 10% and 90% points. Its count includes its share of the bonds, so a formally empty shell has one too.", "Energies are from the valence-band top, and states are counted down to −12 eV, or −17 for Ba 5p, Ta 5d and Se 4p. A shell may have gaps between its marks, so its centre is a mean and needn't be a level. Weight in a distant band can pull a mark far out, and the centre too.", "The shares of the highest filled and the lowest empty state are means over any states that are degenerate with them. Those within 0.3 eV can differ, since a flatter band nearby can outweigh that state.", "The rest of the states lies in shells that aren't named, such as most elements' outer s, or in no orbital, as between the atoms. Most metals' empty p shells aren't projected on, so their neighbours' counts and shares take in part of that weight.", "The empty d shell of Ba is projected on for the shares, and not for the counts.", "The d shell of Ba is wide enough to take in part of the neighbours' states, so its weight in the filled states can be too high.", "These states are calculated without spin–orbit coupling, which would split Ba 5p, Se 4p and Ta 5d.", "The remaining notes are on the crystal's structure and ground state.", "r²SCAN+rVV10 puts Cu's and Ag's filled d levels too high, so such a compound's gap is typically 0.6 to 1.1 eV too narrow, and can close."], "structure": {"cell": {"a": 6.285, "b": 7.486, "c": 8.833, "beta": 104.79}, "sites": [["Ag", "2e", 0.2003, 0.25, 0.3588], ["Ba", "2e", 0.2637, 0.25, 0.921], ["Ta", "2e", 0.6982, 0.25, 0.3106], ["Se", "2e", 0.8561, 0.25, 0.087], ["Se", "2e", 0.9583, 0.25, 0.5595], ["Se", "4f", 0.4589, -0.0043, 0.2731]], "relaxed_in": "r²SCAN+rVV10", "starting_structure": "a calculated one from the Alexandria database"}, "values": {"filled_shells": {"Ag 4d": {"electrons_per_atom": 9.8, "centre_eV": -3.41, "lower_mark_eV": -4.3, "upper_mark_eV": -1.7}, "Ba 5p": {"electrons_per_atom": 6.0, "centre_eV": -13.09, "lower_mark_eV": -13.6, "upper_mark_eV": -12.1}, "Ta 5d": {"electrons_per_atom": 3.8, "centre_eV": null, "lower_mark_eV": null, "upper_mark_eV": -1.6}, "Se 4p": {"electrons_per_atom": 4.7, "centre_eV": -2.28, "lower_mark_eV": -4.1, "upper_mark_eV": -0.5}}, "shares_within_0.3_eV_of_the_valence_band_top_percent": {"Se 4p": 82, "Ag 4d": 10, "Ba 5d": 3, "Ta 5d": 2, "the rest": 2}, "shares_within_0.3_eV_of_the_conduction_band_bottom_percent": {"Ta 5d": 56, "Se 4p": 20, "Ba 5d": 12, "Ag 4d": 1, "the rest": 11}, "shares_of_the_highest_filled_state_percent": {"Se 4p": 84, "Ag 4d": 13, "Ba 5d": 2, "Ta 5d": 1, "the rest": 1}, "shares_of_the_lowest_empty_state_percent": {"Ta 5d": 49, "Ba 5d": 18, "Se 4p": 18, "Ag 4d": 1, "the rest": 15}}, "ground_state": {"method": "r²SCAN+rVV10", "program": "our DFT code", "energy_above_hull_meV_per_atom": 59, "magnetic_order": "none"}, "notes_on_the_results": {"notes": ["Part of Ta 5d lies far down, among the s bands, which pull its lower mark down to −8.2 eV, and can pull its centre too, which comes out at −2.85 eV, so neither is given as a value.", "The highest energy at which Ba 5p holds most of the states is −12.92 eV, with no empty range between that and the next filled states."]}, "run_times": {"this_property": ["Our DFT code, r²SCAN+rVV10 single point with density of states, 2 runs (14 atoms, 48 k-points, 504-point k-mesh for the density of states): 52 to 57 s each on 16 vCPUs (AMD EPYC).", "Of these, the runs added for the analysis of the shells (methods run: r²SCAN+rVV10) used 15 vCPU-minutes.", "Of these, the runs added for the analysis of the band edges (methods run: r²SCAN+rVV10) used 14 vCPU-minutes.", "A calculation may also rest on runs that weren't added for it."]}}